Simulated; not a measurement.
{"formula": "Ac2ONF", "space_group": "P3m1", "property": "spin–orbit splittings at the band edges", "method": {"name": "r²SCAN with spin–orbit coupling", "program": "dft", "known_error": "In our tests on 11 semiconductors with no atom heavier than tellurium, r²SCAN's split-off energies were typically 5% under the measured ones (in Carrier and Wei, arXiv:cond-mat/0403409), while its gaps are usually too narrow, and its spin splittings have had only one test against measurement (Sakano et al., arXiv:1205.3005)."}, "notes": ["The bands, and so the gap, were made self-consistent with spin–orbit coupling, with no atom moved.", "The remaining notes are on the crystal's structure and ground state.", "The gap in r²SCAN is typically 20 to 30% too narrow, by our tests.", "With spin–orbit coupling a gap in r²SCAN is usually too narrow, so it needn't be nearer the real one than the gap without."], "values": {"r²SCAN_gap_without_the_coupling_eV": 2.35, "r²SCAN_gap_with_the_coupling_eV": 2.1, "valence_top_at": "H", "conduction_bottom_at": "Γ", "valence_spin_splitting_meV": 530, "conduction_spin_splitting_meV": 0, "conduction_spin_splitting_coefficient_α_eV_Å": "under 0.05"}, "structure": {"cell": {"a": 4.241, "c": 6.146}, "sites": [["Ac", "1a", 0, 0, 0], ["Ac", "1b", "1/3", "2/3", 0.4825], ["O", "1a", 0, 0, 0.4168], ["N", "1b", "1/3", "2/3", 0.0893], ["F", "1c", "2/3", "1/3", 0.7134]], "relaxed_in": "r²SCAN", "starting_structure": "a calculated one from the Alexandria database"}, "ground_state": {"method": "r²SCAN", "program": "dft", "energy_above_hull_meV_per_atom": 16, "magnetic_order": "none"}, "notes_on_the_results": {"notes": ["Without the coupling, neither edge is a threefold level that lies clear of the other bands, so no split-off energy is given.", "Spins at the valence edge: the band's two branches lie 532 meV apart, with their spins along [0 0 1]. The edge is a valley away from the k-points at which time reversal makes them meet, so it has no linear coefficient. Of such points the band comes nearest to the edge at M, 270 meV lower, near which its branches part by 2αk, with α of 0.67 eV Å along [0 1 0], 0.10 roughly along [3 1 1], and next to nothing at right angles to both.", "Spins at the conduction edge: the band's two branches lie within 1 meV of each other. Near Γ they have no splitting that is linear in k, or one with a coefficient under 0.05 eV Å. The fit gives about 0.012, which is too small to be resolved here."]}, "run_times": {"this_property": ["r²SCAN+SOC single point with band energies (5 atoms, 108 k-points, with a search for the band edges over many further k-points): 28 s on 16 vCPUs (Intel Xeon)."]}}